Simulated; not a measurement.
{"formula": "Sr3LaTi4O12", "space_group": "Amm2", "property": "Bader charges", "method": {"name": "r²SCAN+U (U = 1.4 eV on Ti), with Bader's analysis of the density", "program": "our DFT code", "known_error": "In our tests on over 100 crystals, our DFT code's and VASP's mean charges of an element differed by 0.01 e in the median, and by about 0.3 e at most, in perchlorates, where our DFT code's match a calculation with all the electrons."}, "notes": ["A Bader charge is not an oxidation state: in a salt it's usually smaller, and in an alloy it also counts how the atoms share the space.", "Our own script averages the atoms' charges, and gives any maximum of the density on a bond between two like atoms of a non-metal or metalloid to those atoms.", "Electrons between the atoms, as in an electride, count as an atom's unless the density has a maximum there.", "The remaining notes are on the crystal's structure and ground state.", "r²SCAN+U can choose the wrong magnetic order, or give one to a crystal that really has none."], "caution": "The crystal's structure or ground state is in some doubt; see the notes after the results.", "structure": {"cell": {"a": 7.807, "b": 7.811, "c": 7.887}, "sites": [["Sr", "2a", 0, 0, 0], ["Sr", "2a", 0, 0, 0.4979], ["Sr", "2b", 0.5, 0, 0.5031], ["La", "2b", 0.5, 0, 0.006], ["Ti", "8f", 0.2486, 0.2496, 0.2515], ["O", "4c", 0.2224, 0, 0.2459], ["O", "4c", 0.287, 0, 0.761], ["O", "4d", 0, 0.2195, 0.7506], ["O", "4e", 0.5, 0.2155, 0.2471], ["O", "8f", 0.2548, 0.2482, 0.5012]], "relaxed_in": "r²SCAN+U (U = 1.4 eV on Ti)", "starting_structure": "a guess, made by putting other elements into another crystal's structure, and relaxing or resizing it with learned potentials"}, "values": {"mean_charges_e": {"Sr": 1.62, "La": 2.16, "Ti": 2.3, "O": -1.35}, "mean_basin_volumes_Å3": {"Sr": 15.5, "La": 17.5, "Ti": 6.8, "O": 12.4}}, "ground_state": {"method": "r²SCAN+U", "program": "our DFT code", "energy_above_hull_meV_per_atom": 0, "magnetic_order": "ferromagnetic"}, "notes_on_the_results": {"notes": ["The remaining notes are on the crystal's structure and ground state.", "The crystal's relaxation began in space group Pm with 20 atoms in the primitive cell, and ended within 0.03 Å of the higher symmetry of space group Amm2.", "The ground state's Fermi level lies about 0.5 eV above a gap of about 2.6 eV, with 1 electron between them for every 20 atoms.", "The crystal comes out as a metal with its U, which suits insulators: a U favours moments, and an order of charges or orbitals that would open a gap can be missed."]}, "run_times": {"this_property": ["Our DFT code, r²SCAN+U single point with Bader charges (20 atoms, 392 k-points, spin-polarised): 2.1 min on 16 vCPUs (AMD EPYC)."]}}